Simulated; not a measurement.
{"formula": "CaCrIrO6", "space_group": "P-31c", "property": "magnetic ground state among collinear orders", "method": {"name": "r²SCAN", "program": "dft", "known_error": "On insulators without a U in our tests, it told rightly whether a magnet has a net moment or is an antiferromagnet in 124 of 135, missed measured ordered moments by 0.4 μB on average, and gave an order to 9 of 22 that really have none. Its competing phases and elements may have used any of our builds. Put on one zero, their energies agreed within 0.13 meV per atom in nine of ten, but about one magnetic run in fifty ended in another state."}, "notes": ["The moments are spins alone, and a site's is that within a sphere whose radius is about 0.4 of its atom's shortest bond. That holds only a third to three quarters of a 4d or 5d ion's spin.", "The values with spin–orbit coupling rest on a further run, with no atom moved and the spins started along c. All the others leave it out.", "The magnetic orders were compared without spin–orbit coupling, which is strong on Ir, and can change which is lowest."], "caution": "Some of these results are doubtful; see the notes after them.", "structure": {"cell": {"a": 5.068, "c": 9.948}, "sites": [["Ca", "2b", 0, 0, 0], ["Cr", "2c", "1/3", "2/3", 0.25], ["Ir", "2d", "2/3", "1/3", 0.25], ["O", "12i", -0.0054, 0.3683, 0.6457]], "relaxed_in": "r²SCAN", "starting_structure": "a calculated one from the Alexandria database"}, "values": {"magnetic_order": "antiferromagnetic", "kind_of_order_is_decided_in_this_method": true, "net_moment_μB_per_formula_unit": 0.0, "site_moments_μB": {"Cr": [1.58, -1.58], "Ir": [0.88, -0.88], "O": [0.23, -0.23, 0.19, -0.19, 0.05, -0.05]}, "with_spin_orbit": {"sizes_of_spin_moments_μB": {"Cr": 1.57, "Ir": 0.81, "O": {"from": 0.04, "to": 0.22}}}, "without_it_on_the_same_k_points": {"sizes_of_spin_moments_μB": {"Cr": 1.58, "Ir": 0.88, "O": {"from": 0.05, "to": 0.23}}}, "list_of_orders": [{"order": "parallel spins (0.5 μB on Ir)", "energy_meV_per_magnetic_atom": 0}, {"order": "spins opposed in all of the Cr–Ir pairs at 2.94 Å and half at 4.93 Å", "energy_meV_per_magnetic_atom": 0.2}, {"order": "spins opposed in all of the Cr–Ir pairs at 2.94 Å and none at 4.93 Å", "energy_meV_per_magnetic_atom": 0.6}, {"order": "the ground state's order (spins opposed in 2/3 of the Cr–Ir pairs at 2.94 Å and none at 4.93 Å)", "energy_meV_per_magnetic_atom": 1.0}]}, "ground_state": {"method": "r²SCAN", "program": "dft", "energy_above_hull_meV_per_atom": 183}, "notes_on_the_results": {"notes": ["By their coarse meshes of k-points, the list's energies can be several meV off.", "Spins are opposed in 2/3 of the Cr–Ir pairs at 2.93 Å. The spins form alternating (110) layers, 2.5 Å apart.", "This is the lowest state found from 21 collinear starts. The list's distances and energies, per Cr or Ir atom, are from rougher runs with fewer k-points, on the structure relaxed from parallel spins. With the two compared states relaxed and with the full k-points, this state lies 26 meV per Cr or Ir atom below the state that parallel spins led to. The list leaves out further states, from +1.1 up.", "In its magnetic order, a distortion strains the crystal by up to 1.1% and shifts atoms by up to 0.04 Å, which is averaged out in the structure that is given. Before that averaging, Cr has 6 O (2 at 1.86, 2 at 1.88 and 2 at 1.93 Å); Ir has 6 O (2 at 1.90 and 4 at 1.94 Å).", "The ground state's band edges weren't searched for again with spin–orbit coupling, so its gap with that may be too wide.", "Without a U, the gap in r²SCAN of a compound with moments on an open d shell can be several times too narrow."]}}